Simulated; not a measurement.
{"formula": "RbSmS2", "space_group": "R-3m", "property": "Seebeck coefficient against doping and temperature", "of": {"carriers": "electrons"}, "method": {"name": "Boltzmann equation at a constant relaxation time, on r²SCAN's bands with spin–orbit coupling and without rVV10", "program": "VASP 6.6.1 and BoltzTraP2 26.3.1", "known_error": "In our only tests with gaps over 1 eV in r²SCAN, on three oxides and TiCoSb, whose gaps reach 2.2 eV, it fell short of all 14 measured coefficients, typically by a third."}, "notes": ["The bands are VASP's, with its own PAW files, since our DFT code can't give spin–orbit coupling with the PAW files that we made to hold 4f in the core. So their gap without the coupling can differ from the ground state's.", "BoltzTraP2 interpolated the bands from 249 k-points that symmetry leaves distinct, and misses further points near the edges by about 1 meV.", "Each mass is that of one parabolic band with as many electrons and the same conductivity or Seebeck coefficient.", "The values without an axis are for grains of all orientations side by side.", "While one sign of carrier conducts, the coefficient depends on how the relaxation time changes with energy, and not on its length. The second set of values has scattering in proportion to the density of states, which in doped crystals missed measurements by more, nearly always falling short, and sometimes had the wrong sign.", "The highest power factor is sought among the dopings of 10¹⁷ to 10²¹ per cm³ that give the coefficient the carriers' own sign, and leave the Fermi level within 0.5 eV of the gap.", "Doping only moves the Fermi level in the static crystal's bands, which is crude at 10²¹ per cm³. Phonon drag and polarons are left out, and whether the crystal can be so doped or so heated isn't calculated.", "The remaining notes are on the crystal's structure and ground state.", "Sm is calculated as trivalent, with its 4f electrons held in the core, so their moment and levels are left out. Its PAW file is pslibrary's, regenerated with an added f projector that was set by agreement with VASP.", "Sm's empty 4f level may really lie below the conduction band, and narrow the gap.", "The gap in r²SCAN+rVV10 is usually too narrow, unless a real 4f level lies inside it."], "values": {"net_doping_per_cm3": [1e+18, 1e+19, 1e+20, 1e+21], "seebeck_coefficient_microvolt_per_K": {"300 K": [-534, -337, -155, -42], "600 K": [-625, -427, -235, -82], "900 K": [-679, -481, -286, -117]}, "seebeck_coefficient_with_scattering_by_density_of_states_microvolt_per_K": {"300 K": [-482, -288, -115, -22], "600 K": [-574, -376, -187, -45], "900 K": [-625, -427, -234, -71]}, "seebeck_coefficient_by_axis_microvolt_per_K": {"a": {"300 K": [-534, -338, -155, -44], "600 K": [-627, -429, -237, -86], "900 K": [-683, -485, -291, -123]}, "c": {"300 K": [-532, -335, -152, -38], "600 K": [-619, -421, -229, -70], "900 K": [-667, -469, -273, -95]}}, "conductivity_over_relaxation_time_1e18_per_ohm_m_s": {"300 K": [0.05, 0.5, 5.0, 45], "600 K": [0.048, 0.48, 4.8, 44], "900 K": [0.046, 0.46, 4.6, 42]}, "conductivity_over_relaxation_time_by_axis_1e18_per_ohm_m_s": {"a": {"300 K": [0.056, 0.56, 5.5, 51], "600 K": [0.054, 0.54, 5.4, 50], "900 K": [0.053, 0.53, 5.2, 49]}, "c": {"300 K": [0.039, 0.39, 3.8, 32], "600 K": [0.037, 0.37, 3.6, 30], "900 K": [0.034, 0.34, 3.3, 27]}}, "fermi_level_above_the_conduction_band_bottom_eV": {"300 K": [-0.1, -0.03, 0.04, 0.25], "600 K": [-0.25, -0.13, 0.01, 0.24], "900 K": [-0.42, -0.24, -0.05, 0.22]}, "conductivity_mass_in_electron_masses": {"300 K": [0.56, 0.56, 0.57, 0.63], "600 K": [0.58, 0.58, 0.59, 0.65], "900 K": [0.61, 0.61, 0.62, 0.67]}, "seebeck_mass_in_electron_masses": {"300 K": [1.4, 1.4, 1.4, 1.4], "600 K": [1.4, 1.4, 1.4, 1.4], "900 K": [1.4, 1.4, 1.4, 1.5]}, "highest_power_factor_over_relaxation_time_1e10_W_per_m_K2_s": {"300 K": 12, "600 K": 33, "900 K": 58}, "doping_at_that_power_factor_per_cm3": {"300 K": 1e+20, "600 K": 4e+20, "900 K": 7e+20}, "seebeck_coefficient_at_that_power_factor_microvolt_per_K": {"300 K": -134, "600 K": -134, "900 K": -138}, "gap_of_these_bands_eV": 2.54}, "structure": {"cell": {"a": 4.132, "c": 22.868}, "sites": [["Rb", "3a", 0, 0, 0], ["Sm", "3b", 0, 0, 0.5], ["S", "6c", 0, 0, 0.2326]], "relaxed_in": "r²SCAN+rVV10", "starting_structure": "a measured one from the Crystallography Open Database"}, "ground_state": {"method": "r²SCAN+rVV10", "program": "our DFT code", "energy_above_hull_meV_per_atom": 0, "magnetic_order_without_4f_moments": "none"}, "notes_on_the_results": {"notes": ["The bands have a gap of 2.54 eV, against a gap of 2.59 eV without spin–orbit coupling. The 4f electrons of Sm are held in the core. That leaves out their moments, which would scatter the carriers, and their levels, which may lie in the gap and trap them.", "Within 0.3 eV of their bottom, the conduction bands have minima at the zone-boundary point k = (0, 0.5, 1) (3 valleys). Here k is in the reciprocal axes of the conventional cell. Valleys with a barrier of under 15 meV between them count as one."]}, "run_times": {"this_property": ["VASP, r²SCAN single point, 2 runs (4 atoms): 20 s (49 k-points, light settings) and 39 s (196 k-points) on 4 vCPUs (AMD EPYC).", "VASP, r²SCAN single point with band energies (4 atoms, 100 k-points, bands at 77 k-points): 90 s on 4 vCPUs (Intel Xeon).", "VASP, r²SCAN+SOC single point with band energies, 3 runs (4 atoms, 100 k-points): from 7.9 min (bands at 48 k-points) to 22 min (bands at 143 k-points) on 4 vCPUs, summing to 42 min.", "BoltzTraP2, band interpolation and Boltzmann transport (4 atoms, 4 bands, 249 irreducible k-points): 5 s on 4 vCPUs (Intel Xeon).", "BoltzTraP2, band interpolation and search for valleys (4 atoms, 4 bands, 249 irreducible k-points): 5 s on 4 vCPUs (AMD EPYC).", "Together these used 3.0 vCPU-hours."]}}